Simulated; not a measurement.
{"formula": "MgNi3In2", "space_group": "P6/mmm", "property": "Bader charges", "method": {"name": "r²SCAN, with Bader's analysis of the density", "program": "our DFT code", "known_error": "In our tests on over 100 crystals, our DFT code's and VASP's mean charges of an element differed by 0.01 e in the median, and by about 0.3 e at most, in perchlorates, where our DFT code's match a calculation with all the electrons."}, "notes": ["A Bader charge is not an oxidation state: in a salt it's usually smaller, and in an alloy it also counts how the atoms share the space.", "Our own script averages the atoms' charges, and gives any maximum of the density on a bond between two like atoms of a non-metal or metalloid to those atoms.", "Electrons between the atoms, as in an electride, count as an atom's unless the density has a maximum there."], "values": {"mean_charges_e": {"Mg": 1.53, "Ni": -0.7, "In": 0.29}, "mean_basin_volumes_Å3": {"Mg": 7.6, "Ni": 17.3, "In": 20.3}}, "structure": {"cell": {"a": 5.199, "c": 4.272}, "sites": [["Mg", "1a", 0, 0, 0], ["Ni", "3f", 0.5, 0, 0], ["In", "2d", "1/3", "2/3", 0.5]], "relaxed_in": "r²SCAN", "starting_structure": "a calculated one, made by putting other elements into a structure from the Materials Project or the Crystallography Open Database and relaxing it with the learned potential PET-OMat"}, "ground_state": {"method": "r²SCAN", "program": "our DFT code", "energy_above_hull_meV_per_atom": 46, "magnetic_order": "none"}, "run_times": {"this_property": ["Our DFT code, r²SCAN single point with Bader charges (6 atoms, 1,200 k-points): 29 s on 4 vCPUs (Intel Xeon)."]}}